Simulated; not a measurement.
{"formula": "ScAgGe2", "space_group": "P4/mmm", "property": "optical response and colour of a metal", "method": {"name": "r²SCAN", "program": "dft", "known_error": "In our tests on 21 metals, its reflectance near 633 nm missed the measured one by 4 percentage points in the median, but by 19 to 28 in copper, TiN and AuAl₂, and in an earlier test by 38 in VN."}, "notes": ["The spectrum is that of independent particles, without local fields or spin–orbit coupling. The free electrons' damping isn't calculated, but taken as 0.1 eV. The transitions between bands are smeared by 0.1 eV, and their lifetimes, which would smooth peaks and dips, are left out.", "A reflectance is a flat surface's at normal incidence, and the colour is that of its mirror reflection in daylight. They and ε are means over polarisations. The film is free-standing and has that mean ε, and the sunlight is AM1.5G. The sphere is far smaller than the wavelength, and a value for a range is a mean over photon energy.", "r²SCAN puts the filled d bands of Ag too high, so any transitions from them begin too low, in a true metal by some tenths of an eV.", "The lowest plasmon is taken as the first energy at which ε₁ rises through zero with an ε₂ under 2, or under 5 if that zero is sharp. The strongest peak of energy loss can lie far higher. Over 8 eV ε₁ often grazes zero, so the plasmon can be many eV wide, and another zero could have counted. Its energy hasn't been tested against measurement."], "structure": {"cell": {"a": 4.267, "c": 3.92}, "sites": [["Sc", "1a", 0, 0, 0], ["Ag", "1c", 0.5, 0.5, 0], ["Ge", "2e", 0, 0.5, 0.5]], "relaxed_in": "r²SCAN", "starting_structure": "a calculated one from the Alexandria database"}, "values": {"unscreened_plasma_energy_of_free_electrons_eV": 6.25, "least_unscreened_plasma_energy_over_polarisations_eV": 6.11, "polarisation_of_plasmon_and_onset": "none, as they are those of the mean ε", "lowest_plasmon_eV": 15.25, "interband_onset_eV": null, "reflectance_percent": {"450 nm": 62, "550 nm": 62, "633 nm": 63, "650 nm": 63}, "permittivity_at_633_nm": {"ε1": -9.1, "ε2": 22}, "interband_ε2": {"0.5 eV": 72, "0.75 eV": 75, "1 eV": 40, "1.25 eV": 30, "1.5 eV": 24, "2 eV": 21, "3 eV": 12, "5 eV": 6.7}, "plasmonic_quality_−ε1/ε2_at_633_nm": 0.41, "colour_CIELAB": {"L*": 83, "a*": 0, "b*": 0, "C*": 0}, "sunlight_absorbed_by_an_opaque_piece_percent": 31, "daylight_through_a_10_nm_film_percent": 20, "width_of_hyperbolic_range_eV": 0.0, "absorption_of_a_small_sphere_in_water_um2_per_um3": {"400 to 700 nm": 14, "700 to 1350 nm": 4.3}, "mean_interband_ε2_from_800_to_2500_nm": 47}, "ground_state": {"method": "r²SCAN", "program": "dft", "energy_above_hull_meV_per_atom": 142, "magnetic_order": "none"}, "notes_on_the_results": {"notes": ["The free electrons' plasma energy is 6.25 eV (6.1 across c and 6.5 along c). With the transitions between bands, the lowest plasmon lies at 15.25 eV, where the mean ε₁ rises through zero and ε₂, with the free electrons' part, is 0.49.", "Up to 8 eV, the mean ε₂ of the transitions between bands has local peaks of 9.5 at 4.6 eV and 8.6 at 5.8 eV. It is already over 1 at 0.3 eV, the lowest energy that is looked at, so no onset is given. A clear window, in which it stays under 1 just above the plasmon, is looked for only where the plasmon lies under 5 eV.", "At 633 nm, by axis, ε is −13 + 25i across c and −0.53 + 17i along c. Depending on the polarisation, it reflects 69% across c and 51% along c, a contrast of 17 points by the unrounded values.", "The absorption of a small sphere of it in water has no strong, clear peak between 0.5 and 5 eV, but rises to 81 μm² per μm³ by 5 eV. The sphere's plasmon needs ε₁ near −3.5 and a small ε₂.", "From 4.18 eV to 4.60 eV, ε₁ is negative for one polarisation and positive for another, and that is the widest of several such stretches. But to count as hyperbolic it has to be larger in size than ε₂ in both, and no such range is 0.05 eV wide. Within that stretch it comes nearest at 4.44 eV, where ε is −3.8 + 6.6i across c and 3.8 + 11i along c."]}, "run_times": {"this_property": ["r²SCAN single point with independent-particle optics (4 atoms, 784 k-points, 392-point k-mesh for the optics, 57 bands, k·p interpolation between the k-points): 30 s on 4 vCPUs (AMD EPYC)."]}}